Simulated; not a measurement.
{"formula": "BiCu3Se3", "space_group": "R-3", "property": "band gap", "method": {"name": "HSE06, without phonons or spin–orbit coupling, but for the values that name the coupling", "program": "dft", "known_error": "In our tests on 56 compounds of Tl, Pb or Bi, HSE06 without spin–orbit coupling missed the measured gap by 0.5 eV on average, and was usually too wide."}, "notes": ["HSE06's band edges were sought on its k-mesh, at points where the ground state's bands lie at or near their edges, and where its own levels pointed to a narrower gap. So a place that symmetry doesn't fix is usually taken from those bands, and is only rough.", "The change that spin–orbit coupling makes to the gap is from HSE06 made self-consistent with it.", "The gap with the coupling is the one to compare with measurement.", "In our tests on 16 gaps under 4 eV, HSE06 with the coupling was 0.2 eV narrower than measured on average, and it can be 1 eV narrower in an ionic crystal.", "Coordinates of k are in the reciprocal axes of the conventional cell.", "The remaining notes are on the crystal's structure and ground state.", "The ground state's two gaps alone don't show whether spin–orbit coupling has inverted the bands."], "caution": "The crystal's structure or ground state is in some doubt; see the notes after the results.", "structure": {"cell": {"a": 7.018, "c": 20.697}, "sites": [["Bi", "6c", 0, 0, 0.1538], ["Cu", "18f", 0.0098, 0.2996, 0.9612], ["Se", "18f", 0.0052, 0.3554, 0.0803]], "relaxed_in": "r²SCAN", "starting_structure": "a calculated one from the Alexandria database"}, "values": {"band_gap_eV": 1.3, "gap_type": "indirect", "valence_top_at": "near k = (0.2, −0.18, 0.99)", "conduction_bottom_at": "near k = (0, 0, 0.75)", "least_direct_gap_eV": 1.37, "least_direct_gap_at": "near k = (0, 0, 0.84)", "band_gap_with_spin_orbit_eV": 0.64, "least_direct_gap_with_spin_orbit_eV": 0.69}, "ground_state": {"method": "r²SCAN", "program": "dft", "energy_above_hull_meV_per_atom": 67, "band_gap_eV": 0.82, "band_gap_with_spin_orbit_eV": 0.34, "magnetic_order": "none"}, "notes_on_the_results": {"notes": ["At their nearest, the two edges' k-points lie 0.21 Å⁻¹ apart.", "The remaining notes are on the crystal's structure and ground state.", "Another structure of this formula, one built by analogy in space group P2_12_12_1, lies 17 meV per atom below the crystal."]}, "run_times": {"this_property": ["HSE06 single point with band energies, 3 runs (14 atoms): from 41 s (3×3×3 k-mesh, bands at 7 k-points) to 54 s (50 k-points, bands at 6 k-points) on 16 vCPUs (AMD EPYC), summing to 2.4 min.", "HSE06 single point, 3 runs (14 atoms): from 21 s (3×3×3 k-mesh) to 35 s (4×4×4 k-mesh) on 16 vCPUs (AMD EPYC), summing to 83 s.", "HSE06+SOC single point with band energies (14 atoms, 50 k-points, bands at 4 k-points): 4.5 min on 32 vCPUs (AMD EPYC).", "Together these used 3.4 vCPU-hours."]}}